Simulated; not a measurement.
{"formula": "Ag2PbPdBr8", "space_group": "P2/m", "property": "Bader charges", "method": {"name": "r²SCAN+rVV10, with Bader's analysis of the density", "program": "our DFT code", "known_error": "In our tests on over 100 crystals, our DFT code's and VASP's mean charges of an element differed by 0.01 e in the median, and by about 0.3 e at most, in perchlorates, where our DFT code's match a calculation with all the electrons."}, "notes": ["Sites are numbered by element in the order of the structure's list, and are given only where an element's atoms differ by 0.05 e or more.", "A Bader charge is not an oxidation state: in a salt it's usually smaller, and in an alloy it also counts how the atoms share the space.", "Our own script averages the atoms' charges, and gives any maximum of the density on a bond between two like atoms of a non-metal or metalloid to those atoms.", "Electrons between the atoms, as in an electride, count as an atom's unless the density has a maximum there.", "The values leave out spin–orbit coupling."], "caution": "The crystal's structure or ground state is in some doubt; see the notes after the results.", "structure": {"cell": {"a": 6.287, "b": 8.247, "c": 6.582, "beta": 90.31}, "sites": [["Ag", "2i", 0, 0.2661, 0], ["Pb", "1g", 0.5, 0, 0.5], ["Pd", "1h", 0.5, 0.5, 0.5], ["Br", "2m", 0.2253, 0, 0.1415], ["Br", "2n", 0.2546, 0.5, 0.1827], ["Br", "4o", 0.2649, 0.2903, 0.6617]], "relaxed_in": "r²SCAN+rVV10", "starting_structure": "a calculated one from the Alexandria database"}, "values": {"mean_charges_e": {"Ag": 0.61, "Pb": 1.2, "Pd": 0.67, "Br": -0.39}, "charges_of_unlike_sites_e": {"Br1": -0.51, "Br2": -0.33, "Br3": -0.35}, "mean_basin_volumes_Å3": {"Ag": 18.9, "Pb": 25.0, "Pd": 15.2, "Br": 32.8}}, "ground_state": {"method": "r²SCAN+rVV10", "program": "our DFT code", "energy_above_hull_meV_per_atom": 55, "magnetic_order": "none"}, "notes_on_the_results": {"notes": ["The remaining notes are on the crystal's structure and ground state.", "The crystal's strongest bonds, judged by their lengths, formed layers before its relaxation, and now form a three-dimensional network.", "In our runs, under 1% of the halogen-rich crystals that began from a measured structure were metals without moments. So the real crystal may distort, split its valences or take moments, and have a gap, though HSE06 seldom opened one in such a metal's own structure."]}, "run_times": {"this_property": ["Our DFT code, r²SCAN+rVV10 single point with Bader charges (12 atoms, 240 k-points): 48 s on 16 vCPUs (Intel Xeon)."]}}